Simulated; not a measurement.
{"formula": "CoRhIr2", "space_group": "Cm", "property": "relaxed structure and formation energy", "method": {"name": "r²SCAN", "program": "dft", "known_error": "On magnetic metals in our tests, it missed measured formation enthalpies by 0.08 eV per atom and volumes by 2% on average. Its competing phases and elements may have used any of our builds. Put on one zero, their energies agreed within 0.13 meV per atom in nine of ten, but about one magnetic run in fifty ended in another state."}, "notes": ["A learned potential took the relaxation's first steps, and DFT finished it. No distortion of lower symmetry was looked for, except any that an order of spins or orbitals brings, so the crystal may be unstable against one.", "The values with spin–orbit coupling rest on a further run, with no atom moved and the spins started along c. All the others leave it out.", "The hull is built from a list of measured and predicted phases of these elements, in the same method. Most of those were relaxed by a learned potential and then loosely by DFT, which in a few left the potential's cell as it was.", "In our tests the cohesive energies of 22 transition metals missed by 0.4 eV per atom on average, and a compound carries its elements' errors in proportion.", "The states at the Fermi level are averaged over about 0.1 eV.", "A label such as Ir1 counts that element's sites, in the structure's order.", "The formation energy is relative to ferromagnetic fcc Co (lower in r²SCAN than its usual form), fcc Rh and fcc Ir.", "Our list of phases has no other structure of this formula, so none was compared.", "r²SCAN puts the magnetic metals Cr, Fe and Co too low in energy beside many of their compounds, so one that has been made can seem unstable, most of all where that element is among its competing phases. In our tests, the formation energies of CoSb, Co₂P, Zr₂Co, HfCo₂, FeGe, FeSi and Cr₃Si lay about 0.1 to 0.2 eV per atom above measured ones, but those of Pt's alloys with Cr or Fe (CrPt₃, FePt, FePt₃ and Fe₃Pt) lay about as far below.", "r²SCAN can give a metal moments that are too large, or that the real one lacks, and can choose the wrong order."], "structure": {"cell": {"a": 8.821, "b": 2.685, "c": 4.597, "beta": 100.29}, "sites": [["Co", "2a", 0, 0, 0], ["Rh", "2a", 0.2497, 0, 0.7592], ["Ir", "2a", 0.4975, 0, 0.497], ["Ir", "2a", 0.7483, 0, 0.2543]], "relaxed_in": "r²SCAN", "before_relaxation": {"source": "a calculated one from the Alexandria database", "space_group": "Cm", "cell": {"a": 8.881, "b": 2.703, "c": 4.623, "beta": 100.32}, "sites": [["Co", "2a", 0, 0, 0], ["Rh", "2a", 0.2499, 0, 0.7585], ["Ir", "2a", 0.4966, 0, 0.4945], ["Ir", "2a", 0.7469, 0, 0.2506]]}}, "values": {"formation_energy_eV_per_atom": 0.006, "energy_above_hull_meV_per_atom": 27, "cohesive_energy_eV_per_atom": 6.1, "band_gap_eV": 0.0, "states_at_fermi_level_per_eV_per_atom": 0.89, "unenhanced_sommerfeld_coefficient_mJ_per_K2_per_mol_of_atoms": 2.09, "density_g_per_cm3": 16.94, "volume_Å3_per_atom": 13.39, "magnetic_order": "antiferromagnetic", "kind_of_order_is_decided_in_this_method": true, "net_moment_μB_per_formula_unit": 0.0, "formation_energy_with_spin_orbit_eV_per_atom": -0.002, "band_gap_with_spin_orbit_eV": 0.0, "states_at_fermi_level_with_spin_orbit_per_eV_per_atom": 0.9, "dimensions_of_bonding": 3, "is_polar": true, "nearest_neighbours_Å": {"Co–Rh": 2.64, "Rh–Ir": 2.64, "Ir–Ir": 2.65}, "neighbours": {"Co": "3 Rh (1 at 2.64 and 2 at 2.65 Å), 7 Ir at 2.65 to 2.69 Å and 2 Co at 2.68 Å [cuboctahedron]", "Rh": "3 Co (1 at 2.64 and 2 at 2.65 Å), 7 Ir (2 at 2.64, 3 at 2.68 and 2 at 2.69 Å) and 2 Rh at 2.68 Å [cuboctahedron]", "Ir1": "5 Ir (3 at 2.65 and 2 at 2.68 Å), 4 Co (2 at 2.65 and 2 at 2.67 Å) and 3 Rh (1 at 2.68 and 2 at 2.69 Å) [cuboctahedron]", "Ir2": "4 Rh (2 at 2.64 and 2 at 2.68 Å), 5 Ir (3 at 2.65 and 2 at 2.68 Å) and 3 Co (2 at 2.66 and 1 at 2.69 Å) [cuboctahedron]"}, "lowest_mixture_of_other_formulas": [{"formula": "RhIr2", "space_group": "Immm", "share_of_atoms": 0.75, "formation_energy_eV_per_atom": -0.027, "structure_is_from": "Alexandria"}, {"formula": "Co", "share_of_atoms": 0.25}], "energy_above_that_mixture_meV_per_atom": 27}, "run_times": {"relaxation_and_ground_state": ["The learned potential PET-OMat, first guess at the structure, which DFT may not use (4 atoms): 9 s on 4 vCPUs (Intel Xeon).", "r²SCAN single point, 7 runs: from 12 s (4 atoms, 160 k-points, spin-polarised) to 66 s (8 atoms, 324 k-points, spin-polarised, light settings) on 4 vCPUs (Intel Xeon), summing to 4.9 min.", "r²SCAN single point, 9 runs (spin-polarised): from 18 s (8 atoms, 320 k-points, light settings) to 2.0 min (16 atoms, 1,080 k-points) on 16 vCPUs (Intel Xeon), summing to 10 min.", "r²SCAN relaxation, 5 runs (spin-polarised): from 31 s (4 atoms, 768 k-points, 5 steps) to 96 s (8 atoms, 392 k-points, 6 steps) on 16 vCPUs, summing to 4.8 min.", "r²SCAN single point with band energies (16 atoms, 1,080 k-points, bands at 306 k-points, spin-polarised): 3.9 min on 16 vCPUs (Intel Xeon).", "r²SCAN single point with density of states (16 atoms, 108 k-points, 864-point k-mesh for the density of states, spin-polarised): 2.8 min on 16 vCPUs (Intel Xeon).", "r²SCAN+SOC single point with density of states (16 atoms, 108 k-points, 864-point k-mesh for the density of states): 3.6 min on 16 vCPUs (Intel Xeon).", "Together these used 7.1 vCPU-hours."]}}